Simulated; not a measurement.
{"formula": "Y2PdPt4Al3", "space_group": "P-4m2", "property": "plasma frequency and Fermi velocity", "method": {"name": "r²SCAN", "program": "The DFT code and BoltzTraP2 26.3.1", "known_error": "In our tests on 28 metals, its plasma frequencies missed the measured ones by 13% in the median and were mostly too high, most of all in the magnets Fe and FeSn, at 1.7 and 2.6 times the measured."}, "notes": ["BoltzTraP2 interpolated the bands from 288 irreducible k-points. The sums over the Fermi surface are at 300 K, without spin–orbit coupling. The plasma frequency is Drude's, unscreened. All electrons are taken to have one mean free path λ, which isn't calculated. Correlations that make electrons heavier are left out."], "structure": {"cell": {"a": 4.026, "c": 11.264}, "sites": [["Y", "2g", 0, 0.5, 0.2417], ["Pd", "1a", 0, 0, 0], ["Pt", "1c", 0.5, 0.5, 0.5], ["Pt", "1d", 0, 0, 0.5], ["Pt", "2g", 0, 0.5, 0.8426], ["Al", "1b", 0.5, 0.5, 0], ["Al", "2g", 0, 0.5, 0.628]], "relaxed_in": "r²SCAN", "starting_structure": "a calculated one from the Alexandria database"}, "values": {"plasma_frequency_eV": 4.09, "rms_fermi_velocity_1e5_m_per_s": 5.78, "resistivity_times_mean_free_path_1e-16_ohm_m2": 17.5, "lowest_plasma_frequency_eV": 3.08, "highest_plasma_frequency_eV": 4.51, "resistivity_times_mean_free_path_along_best_axis_1e-16_ohm_m2": 14.2, "resistivity_times_mean_free_path_along_worst_axis_1e-16_ohm_m2": 32.4}, "ground_state": {"method": "r²SCAN", "program": "dft", "energy_above_hull_meV_per_atom": 96, "magnetic_order": "none"}, "notes_on_the_results": {"notes": ["The plasma frequency is 4.51 eV in the ab plane and 3.08 along c, with a root mean square of 4.09. On their own k-mesh, these sums have 0.35 states per eV and atom at the Fermi level.", "The resistivity times λ is 14.2 × 10⁻¹⁶ Ω m² in the ab plane and 32.4 along c, with a harmonic mean of 17.5."]}, "run_times": {"this_property": ["r²SCAN single point with band energies (10 atoms, 256 k-points, bands at 50 k-points): 31 s on 4 vCPUs (Intel Xeon).", "r²SCAN single point with band energies, 4 runs (10 atoms, 256 k-points): from 11 s (bands at 288 k-points) to 39 s (bands at 320 k-points) on 16 vCPUs, summing to 1.7 min.", "BoltzTraP2, band interpolation and Boltzmann transport, 3 runs (10 atoms, 8 bands): from 4 s (50 irreducible k-points) to 5 s (288 irreducible k-points) on 4 vCPUs (AMD EPYC), summing to 13 s.", "Together these used 30 vCPU-minutes."]}}